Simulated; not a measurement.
{"formula": "YAgTe2", "space_group": "P-42_1m", "property": "point defect", "of": {"defect": "Sr on Ag's site"}, "method": {"name": "HSE06 supercell at one k-point, with the atoms held where r²SCAN+rVV10 left them after a search in PBEsol, and corrected for its size", "program": "VASP 6.6.1, with our DFT code for the band gap and the permittivities, and pydefect 0.10.1 for the correction", "known_error": "Twenty donors' levels were 0.13 eV from measured ones on average, but the eight deeper than 0.1 eV were 0.3 off and the worst 1.2."}, "notes": ["Charges from +1 to −1 were calculated, in a supercell of 48 atoms whose images lie 10.1 Å apart. There, at one mean-value k-point, away from Γ, VASP relaxed 13 defect structures with PBEsol, and then, with r²SCAN+rVV10, the best at each charge that the defect held. A relaxation stops, often at its first step in the second functional, once it is predicted to gain under 4 meV more in the first or 8 meV in the second, and that gain is counted. One that runs out of steps may have up to 50 meV left. The size correction (after Kumagai and Oba) uses a static permittivity of 16.3 to 17.8 by axis.", "Only the nearest neighbours are listed, so longer bonds may be left out.", "A shallow level's depth isn't the hybrid's own, since the model takes its mass and permittivity from the study in r²SCAN.", "The remaining notes are on the crystal's structure and ground state.", "r²SCAN+rVV10 puts Cu's and Ag's filled d levels too high, so such a compound's gap is typically 0.6 to 1.1 eV too narrow, and can close."], "caution": "Some of these results are doubtful; see the notes after them.", "values": {"host_band_gap_eV": 1.45, "stable_charges": [1, 0], "transition_levels": [{"charges": "+1/0", "above_valence_band_eV": 1.43, "below_conduction_band_eV": 0.02, "kind": "shallow donor"}]}, "structure": {"cell": {"a": 7.114, "c": 4.633}, "sites": [["Ag", "2a", 0, 0, 0], ["Y", "2c", 0, 0.5, 0.2001], ["Te", "4e", 0.2026, 0.7026, 0.7129]], "relaxed_in": "r²SCAN+rVV10", "starting_structure": "a calculated one from the Materials Project"}, "ground_state": {"method": "r²SCAN+rVV10", "program": "our DFT code", "energy_above_hull_meV_per_atom": 2, "magnetic_order": "none"}, "notes_on_the_results": {"notes": ["VASP then ran HSE06 on three of the defect's structures and on the perfect cell, with the atoms held. Those are the states that were stable in r²SCAN or might become so, and the hybrid hasn't tested any other charge. The valence-band top is the perfect cell's highest level, moved by r²SCAN's step from its k-point to the true top, and the gap of 1.4 eV is HSE06's by our DFT code. These values leave out spin–orbit coupling, which narrows the ground state's gap by 0.03 eV.", "As the Fermi level rises through the gap, the defect's charge goes from +1 to 0. (+1/0) is shallow: no deeper state of its electron was found, and a hydrogen-like model with a calculated band mass of 0.46 free-electron masses binds it by roughly 0.021 eV. No negative state was found to be stable in the gap (though the crossing (+1/−1) lies only 0.15 eV inside the conduction band).", "Counting from the valence-band top, the study from r²SCAN+rVV10's energies, in the same gap, has (+1/0) shallow, about 0.021 eV from the conduction-band bottom by a hydrogen-like model.", "At a charge of +1, it has 6 Te at 3.05 to 3.40 Å and 1 Ag at 3.71 Å, where Ag had 4 Te at 2.88 Å, and lies 0.9 Å off the site.", "At a charge of −1 the extra electrons spread widely from each of the search's usual starting structures that settled in PBEsol, whose conduction band lies too low. So four distorted starting structures were relaxed again at a k-point where that band lies 0.35 eV higher. None gave a settled structure with those electrons localised in the gap. A DX centre isn't ruled out.", "The remaining notes are on the crystal's structure and ground state.", "Only estimates put some other structures of this formula higher, so one may still be lower. They rest on stored DFT results in our DFT code's r²SCAN, shifted by a fit to the scale of our DFT code's r²SCAN+rVV10. Only the shift depends on structures that a learned potential relaxed."]}, "run_times": {"this_property": ["Our DFT code, r²SCAN single point, 2 runs (8 atoms): 10 s (48 k-points) and 25 s (160 k-points) on 4 vCPUs.", "Our DFT code, r²SCAN single point with band energies, 5 runs (8 atoms): from 9 s (48 k-points, bands at 6 k-points) to 16 s (48 k-points, bands at 46 k-points) on 4 vCPUs, summing to 64 s.", "Our DFT code, HSE06 single point with band energies (8 atoms, 64 k-points, bands at 2 k-points): 65 s on 16 vCPUs (AMD EPYC).", "Our DFT code, r²SCAN DFPT Γ-point phonons, permittivity and Born charges with their ground state (8 atoms, 90 k-points, further k-points of its own for the field's response): 65 s on 16 vCPUs (AMD EPYC).", "pydefect, finite-size charge corrections, 14 runs: 2 to 3 s each on 4 vCPUs (AMD EPYC), summing to 29 s.", "Its runs, timed or not, include those on the perfect crystal, and the semilocal search for the defect's structures."]}}